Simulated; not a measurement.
{"material": "amorphous Si₈₀B₂₀ oxynitride with 72% N", "family": "silicate glasses and oxynitrides", "design": {"base": "Si", "second": "B", "second_percent": 20, "third": null, "third_percent": 0, "fourth": null, "fourth_percent": 0, "nitrogen": 72}, "nominal_atomic_percent": {"B": 8.34, "N": 41.96, "O": 16.32, "Si": 33.37}, "method": "One cell of this glass, which learned potentials quenched from the melt and DFT then relaxed. One cell's values scatter about the glass's. Springs kept the hot anions from pairing. So fast a quench leaves more disorder than a real glass has, and the composition may really crystallise or unmix. VASP then calculated the cells in r²SCAN+rVV10 at one k-point, without spin. A cell counts as relaxed if no force is over 0.15 eV/Å. A learned potential proposes how the ions follow a strain or a field, and directions in which it slides are pinned. That can leave one cell's modulus a fifth too high. The moduli are Voigt's averages, an upper bound. Neighbours are counted within 1.32 times the cation's usual distance to its three nearest anions, and their means are over the cations. The mean bond length averages each kind of bond's median. The formation energy is from the elements' crystals and molecules, whose runs had their own cutoff and k-meshes, with no correction. The electrons' responses are plain r²SCAN's. The spectrum is of independent electrons on a finer mesh, with the empty bands raised by HSE06's shift. Tauc's line is fitted where α is 30,000 to 200,000 per cm, and no gap is given where it ends well below the cells' lowest transitions. The index is at 633 nm, from ε∞ in a finite field, with that spectrum's dispersion.", "check_against_measurements": {"summary": "Against measurements on dense films and bulk glasses of oxides and oxynitrides, this method's mean error, and its root-mean-square error in a change, were: density 1% low and 5% (45 cases); Young's modulus 18% low and 21% (29 cases); index 1% high and 3% (34 cases); dielectric constant κ 3% low and 37% (76 cases); Tauc gap 13% low and 23% (31 cases, and 1 with no value). Over amorphous materials of all sorts, they were 1% high and 2% for 50 bond lengths, and 1% high and 13% for 53 coordination numbers. No formation energy or thermal conductivity was compared.", "properties": {"density": {"bar": "met", "least_change_taken_as_resolved": "12%"}, "Young's modulus": {"bar": "missed, with an error in a change of 21% (23% among films), against a bar of 11% and 64% for predicting no change", "least_change_taken_as_resolved": "26%"}, "refractive index": {"bar": "missed, with an error in a change of 4.1% among films, against a bar of 3.5% and 19% for predicting no change", "least_change_taken_as_resolved": "7%"}, "dielectric constant κ": {"bar": "missed, with an error in a change of 37% (45% among films), against a bar of 15% and 90% for predicting no change", "least_change_taken_as_resolved": "45%"}, "Tauc gap": {"bar": "missed, with an error in a change of 23%, against a bar of 9% and 39% for predicting no change", "least_change_taken_as_resolved": "26%"}, "mean bond length": {"bar": "missed, with an error in a change of 2.7% among films, against a bar of 2% and 22% for predicting no change", "least_change_taken_as_resolved": "4%"}, "mean coordination number": {"bar": "missed, with an error in a change of 13% (15% among films), against a bar of 10% and 69% for predicting no change", "least_change_taken_as_resolved": "17%"}}}, "atoms_in_the_cell": {"B": 8, "N": 42, "O": 15, "Si": 33}, "density_g_per_cm3": 2.749, "youngs_modulus_gpa": 184.166, "mean_coordination": 3.805, "mean_bond_length_angstrom": 1.674, "formation_energy_ev_per_atom": -1.467, "static_dielectric_constant": 6.562, "refractive_index": 1.873, "tauc_gap_ev": 4.584, "bulk_modulus_gpa": 131.607, "shear_modulus_gpa": 72.691, "electronic_dielectric_constant": 3.421, "hse06_gap_between_levels_at_gamma_ev": 3.865, "failures": [], "structure_from_the_learned_potential": {"cubic_cell_side_angstrom": 10.364, "positions_angstrom": {"B": [[7.152, 9.583, 2.843], [5.476, 6.154, 1.052], [3.983, 0.268, 7.242], [5.638, 5.962, 3.43], [9.145, 7.845, 9.436], [0.994, 2.66, 5.728], [0.02, 9.094, 6.175], [4.111, 7.798, 2.295]], "N": [[2.332, 2.414, 5.149], [1.917, 7.362, 4.485], [4.038, 1.098, 8.476], [6.202, 5.54, 2.162], [4.85, 7.45, 1.087], [4.517, 6.883, 3.442], [10.124, 5.797, 5.76], [7.479, 3.095, 0.981], [5.664, 4.719, 7.37], [8.145, 8.927, 9.545], [0.551, 3.377, 6.95], [8.752, 5.248, 0.941], [0.78, 8.01, 6.974], [8.47, 9.094, 2.444], [9.523, 0.798, 0.574], [8.084, 3.964, 6.097], [6.785, 0.977, 9.819], [6.489, 2.083, 7.349], [1.228, 5.604, 0.969], [4.526, 0.778, 5.945], [2.197, 1.789, 0.56], [9.935, 6.826, 3.035], [9.177, 8.689, 5.198], [10.272, 2.975, 4.828], [5.112, 5.638, 10.122], [1.342, 4.84, 3.684], [5.54, 7.785, 8.638], [10.17, 3.258, 9.768], [3.11, 8.736, 2.316], [0.681, 5.612, 8.472], [8.75, 7.138, 8.175], [3.565, 9.226, 7.287], [7.025, 0.512, 2.158], [3.503, 4.997, 5.233], [8.252, 3.922, 3.392], [0.353, 0.063, 6.331], [10.217, 7.458, 10.358], [7.527, 4.245, 8.917], [6.14, 5.355, 4.666], [2.708, 7.363, 9.244], [6.652, 8.669, 6.693], [3.034, 3.579, 2.511]], "O": [[0.309, 3.073, 1.988], [4.879, 1.9, 1.175], [4.447, 6.976, 6.14], [6.101, 2.709, 4.747], [0.567, 9.315, 3.173], [6.604, 9.02, 3.971], [1.215, 9.624, 8.882], [2.498, 3.608, 8.964], [5.158, 3.111, 9.453], [2.506, 9.924, 4.761], [9.224, 0.752, 8.365], [1.358, 1.573, 8.47], [9.382, 1.254, 3.189], [7.375, 0.534, 5.426], [3.677, 1.179, 3.216]], "Si": [[5.777, 4.559, 9.092], [8.771, 0.347, 2.024], [0.607, 6.231, 4.303], [5.006, 8.266, 7.097], [5.646, 1.712, 8.768], [9.756, 4.137, 5.947], [7.267, 8.098, 8.249], [7.537, 9.276, 5.343], [0.4, 0.375, 7.933], [8.597, 3.901, 10.188], [1.584, 4.394, 2.077], [1.27, 6.509, 9.835], [8.379, 0.265, 9.643], [6.109, 1.462, 5.815], [5.019, 5.318, 5.98], [0.924, 3.905, 8.514], [6.477, 1.654, 1.039], [7.118, 3.672, 7.39], [0.406, 2.055, 0.514], [9.99, 6.372, 1.343], [2.085, 8.889, 3.571], [9.6, 2.819, 3.353], [10.207, 6.616, 7.295], [2.094, 8.544, 8.042], [3.23, 0.974, 4.759], [7.155, 3.976, 4.673], [2.726, 1.977, 9.231], [2.682, 3.867, 4.249], [3.426, 2.038, 1.861], [3.407, 6.653, 4.689], [7.571, 4.523, 1.943], [9.598, 8.459, 3.521], [4.394, 7.219, 9.804]]}}, "structure_relaxed_by_dft": {"cubic_cell_side_angstrom": 10.361, "positions_angstrom": {"B": [[7.14, 9.572, 2.834], [5.476, 6.166, 1.063], [3.963, 0.271, 7.238], [5.649, 5.991, 3.437], [9.148, 7.841, 9.436], [0.989, 2.646, 5.73], [0.02, 9.104, 6.165], [4.128, 7.835, 2.295]], "N": [[2.335, 2.41, 5.15], [1.909, 7.362, 4.483], [4.024, 1.102, 8.467], [6.211, 5.562, 2.168], [4.855, 7.472, 1.09], [4.522, 6.904, 3.443], [10.13, 5.786, 5.759], [7.463, 3.098, 0.985], [5.673, 4.724, 7.37], [8.14, 8.918, 9.549], [0.548, 3.367, 6.952], [8.749, 5.247, 0.943], [0.777, 8.013, 6.97], [8.461, 9.079, 2.443], [9.513, 0.796, 0.57], [8.083, 3.959, 6.098], [6.78, 0.977, 9.81], [6.475, 2.079, 7.345], [1.226, 5.591, 0.967], [4.527, 0.766, 5.943], [2.195, 1.776, 0.576], [9.927, 6.81, 3.037], [9.17, 8.691, 5.192], [10.272, 2.969, 4.822], [5.11, 5.64, 10.128], [1.356, 4.836, 3.68], [5.541, 7.789, 8.631], [10.164, 3.255, 9.774], [3.134, 8.773, 2.332], [0.684, 5.605, 8.465], [8.748, 7.14, 8.16], [3.558, 9.225, 7.288], [7.022, 0.507, 2.149], [3.516, 4.998, 5.222], [8.259, 3.923, 3.394], [0.362, 0.07, 6.33], [10.217, 7.443, 10.351], [7.526, 4.242, 8.916], [6.154, 5.381, 4.671], [2.715, 7.352, 9.237], [6.65, 8.682, 6.69], [3.04, 3.559, 2.508]], "O": [[0.308, 3.061, 1.991], [4.872, 1.873, 1.155], [4.446, 6.976, 6.148], [6.085, 2.732, 4.752], [0.564, 9.297, 3.156], [6.593, 9.008, 3.969], [1.21, 9.622, 8.886], [2.494, 3.606, 8.979], [5.149, 3.113, 9.45], [2.475, 9.942, 4.759], [9.215, 0.746, 8.358], [1.341, 1.583, 8.492], [9.373, 1.241, 3.188], [7.366, 0.545, 5.402], [3.721, 1.191, 3.234]], "Si": [[5.774, 4.558, 9.095], [8.769, 0.332, 2.019], [0.61, 6.218, 4.301], [4.998, 8.28, 7.091], [5.63, 1.708, 8.765], [9.753, 4.125, 5.942], [7.263, 8.095, 8.242], [7.53, 9.282, 5.332], [0.4, 0.379, 7.93], [8.592, 3.897, 10.188], [1.599, 4.384, 2.074], [1.275, 6.498, 9.832], [8.368, 0.26, 9.637], [6.097, 1.469, 5.81], [5.025, 5.324, 5.981], [0.916, 3.892, 8.519], [6.474, 1.648, 1.031], [7.12, 3.659, 7.392], [0.405, 2.042, 0.507], [9.988, 6.369, 1.343], [2.087, 8.895, 3.57], [9.595, 2.806, 3.352], [10.206, 6.615, 7.29], [2.093, 8.543, 8.038], [3.238, 0.975, 4.765], [7.155, 3.99, 4.673], [2.729, 1.969, 9.245], [2.687, 3.86, 4.248], [3.434, 2.019, 1.865], [3.404, 6.655, 4.676], [7.566, 4.526, 1.948], [9.59, 8.443, 3.516], [4.402, 7.224, 9.808]]}}, "run_times": ["melt and quench on the learned potential PET-MAD-S 1.6 (with VASP's single points, to correct its pressure), 6 runs (98 to 103 atoms): 6,531 to 7,453 s each on 4 vCPUs (AMD EPYC).", "r²SCAN+rVV10 relaxation in VASP, 6 runs (98 to 103 atoms): 173 to 989 s each on 16 vCPUs (AMD EPYC, Intel Xeon).", "r²SCAN response to a field in VASP, 4 runs (98 to 103 atoms): 628 to 1,285 s each on 16 vCPUs (AMD EPYC).", "r²SCAN+rVV10 force constants in VASP, 4 runs (98 to 103 atoms): 352 to 701 s each on 16 vCPUs (AMD EPYC, Intel Xeon).", "r²SCAN+rVV10 elastic constants in VASP, 6 runs (98 to 103 atoms): 517 to 2,594 s each on 16 vCPUs (AMD EPYC, Intel Xeon).", "HSE06 levels in VASP, 4 runs (98 to 103 atoms): 84 to 173 s each on 16 vCPUs (AMD EPYC, Intel Xeon).", "r²SCAN optical spectrum in VASP, 4 runs (98 to 103 atoms): 356 to 730 s each on 16 vCPUs (AMD EPYC, Intel Xeon)."]}